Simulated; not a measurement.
{"formula": "K4NaI5", "space_group": "R-3m", "property": "band gap", "method": {"name": "HSE06, without phonons or spin–orbit coupling, but for the values that name the coupling", "program": "dft"}, "notes": ["The change that spin–orbit coupling makes to the gap is from HSE06 made self-consistent with it."], "structure": {"cell": {"a": 4.851, "c": 60.073}, "sites": [["K", "6c", 0, 0, 0.2012], ["K", "6c", 0, 0, 0.3965], ["Na", "3a", 0, 0, 0], ["I", "3b", 0, 0, 0.5], ["I", "6c", 0, 0, 0.0977], ["I", "6c", 0, 0, 0.3047]], "relaxed_in": "r²SCAN+rVV10", "starting_structure": "a calculated one from the Alexandria database"}, "values": {"band_gap_eV": 4.91, "gap_type": "direct", "valence_top_at": "Γ", "conduction_bottom_at": "Γ", "least_direct_gap_eV": 4.91, "band_gap_with_spin_orbit_eV": 4.57, "least_direct_gap_with_spin_orbit_eV": 4.57}, "ground_state": {"method": "r²SCAN+rVV10", "program": "dft", "energy_above_hull_meV_per_atom": 6, "band_gap_eV": 4.49, "band_gap_with_spin_orbit_eV": 4.18, "magnetic_order": "none"}, "notes_on_the_results": {"on_the_method": {"known_error": "In our tests on ten ionic halides to which it gave 4 to 6 eV, HSE06 was 1.1 to 2.6 eV narrower than the measured band gap."}}, "run_times": {"this_property": ["HSE06 single point with band energies (10 atoms, 16 k-points, bands at 3 k-points): 17 s on 16 vCPUs (Intel Xeon).", "HSE06 single point (10 atoms, 16 k-points): 10 s on 16 vCPUs (Intel Xeon).", "HSE06+SOC single point (10 atoms, 16 k-points): 93 s on 16 vCPUs (Intel Xeon).", "Together these used 32 vCPU-minutes."]}}